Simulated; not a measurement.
{"formula": "ZnS", "space_group": "P6_3mc", "property": "point defect", "of": {"defect": "Cl on S's site", "site": ["S", "2b", "1/3", "2/3", 0.8438]}, "method": {"name": "r²SCAN supercell at one k-point, searched from several starting structures in PBEsol, corrected for its size, and set against HSE06's band edges", "program": "VASP 6.6.1, with our DFT code for the band edges and the permittivity, and pydefect 0.10.1 for the correction", "known_error": "Twenty donors' levels were 0.15 eV from measured ones on average, but the seven deeper than 0.1 eV were 0.4 off and the worst 1.4; formation energies were 0.5 eV off for Schottky and Frenkel pairs, nearly all in halides, and a like calculation of neutral oxygen vacancies was 0.8 eV off."}, "notes": ["The remaining notes are on the crystal's structure and ground state.", "The gap in r²SCAN is typically 20 to 30% too narrow, by our tests."], "caution": "Some of these results are doubtful; see the notes after them.", "values": {"host_band_gap_eV": 3.39, "stable_charges": [1, 0, -1], "transition_levels": [{"charges": "+1/0", "above_valence_band_eV": 3.35, "below_conduction_band_eV": 0.04, "kind": "shallow donor"}, {"charges": "0/-1", "above_valence_band_eV": 3.36, "below_conduction_band_eV": 0.03}], "formation_energy_with_fermi_level_at_valence_band_top_eV": {"+1": -1.43, "0": 1.91, "-1": 5.27}, "formation_energy_with_fermi_level_in_mid_gap_eV": 0.26, "growth_for_these_energies": {"favours_the_defect": "most", "chemical_potentials_from_elements_at_0_K_eV": {"Cl": -2.07, "S": -1.96}, "in_equilibrium_with": ["elemental Zn", "solid ZnCl₂ from the Materials Project"]}}, "measured": ["Measured on ZnS (phase not stated): defect level below the conduction band 100 meV (for Cl, donor, anion site).", "Measured on ZnS (phase not stated): defect level below the conduction band 0.1 eV (for Cl, donor, Cl on S site)."], "structure": {"cell": {"a": 3.81, "c": 24.913}, "sites": [["Zn", "2a", 0, 0, 0], ["Zn", "2b", "1/3", "2/3", 0.1249], ["Zn", "2b", "1/3", "2/3", 0.3751], ["Zn", "2b", "1/3", "2/3", 0.75], ["S", "2a", 0, 0, 0.0937], ["S", "2b", "1/3", "2/3", 0.2186], ["S", "2b", "1/3", "2/3", 0.4688], ["S", "2b", "1/3", "2/3", 0.8438]], "relaxed_in": "r²SCAN", "starting_structure": "a measured one from the Crystallography Open Database"}, "ground_state": {"method": "r²SCAN", "program": "our DFT code", "energy_above_hull_meV_per_atom": 0, "magnetic_order": "none"}, "notes_on_the_results": {"notes": ["Charges from +1 to −1 were calculated, in a supercell of 112 atoms whose images lie 10.1 Å apart. There, at one mean-value k-point, away from Γ, VASP relaxed eleven defect structures with PBEsol, and then, with r²SCAN, the best at each charge that the defect held. A relaxation stops, often at its first step in the second functional, once it is predicted to gain under 4 meV more in the first or 8 meV in the second, and that gain is counted. One that runs out of steps may have up to 50 meV left. The size correction (after Kumagai and Oba) uses a static permittivity of 8.5 to 8.6 by axis. Of three sites it is on the one that is lowest at a charge of +1, by 0.02 and 0.03 eV in PBEsol. Its other charges were started only there, and on another site its levels may differ. Of the four sites that S has, only three were calculated.", "Aligned by the mean electrostatic potential, HSE06's valence-band top lies 0.46 eV below r²SCAN's, and its conduction-band bottom 0.20 eV above r²SCAN's, whose gap is 2.72 eV with the supercell's settings. Unless it is said below, a deep level stays put while those edges move, so its depth changes by that edge's shift.", "The level (+1/0) is shallow: no deeper state of its electron was found by a search that began in PBEsol, and a hydrogen-like model with a calculated band mass of 0.2 free-electron masses binds it by roughly 0.038 eV.", "At a charge of +1, it has 4 Zn at 2.56 to 2.60 Å, where S had 4 Zn at 2.33 Å. At a charge of −1, it has 3 Zn at 2.30 to 2.59 Å, where S had 4 Zn at 2.33 Å (of which 1 Zn is now 3.17 Å away), and lies 0.9 Å off the site, and one Zn atom has moved 1.2 Å off its site.", "At a charge of −1 the extra electrons spread widely from each of the search's usual starting structures that settled in PBEsol, whose conduction band lies too low. So four distorted starting structures were relaxed again at a k-point where that band lies 0.66 eV higher. The lowest structure that kept those electrons localised was relaxed in r²SCAN at the usual k-point, and kept them there too.", "Cl₂ is taken as no richer than at 1000 K and 1 bar, and all else is at 0 K. With the Fermi level less than 1.43 eV above the valence-band top its energy is below zero, so it would form until it had pushed the Fermi level back.", "The level (0/−1) lies so near the conduction-band bottom that the charge −1 may not be stable. Only the nearest neighbours are listed, so longer bonds may be left out. HSE06 often makes so wide a gap too narrow, by a few tenths of an eV or, in the widest, by over 2 eV, so levels may lie further from one edge or both than is given, and one just inside the true gap may be missed. The edges' error also passes into the formation energies of charged states, and of those with a shallow or localised carrier.", "Another form of this crystal is 1 meV per atom lower, so this one may be unstable to a distortion that this supercell can't hold."]}, "run_times": {"this_property": ["Our DFT code, r²SCAN single point (16 atoms, 36 k-points): 8 s on 4 vCPUs (Intel Xeon 6975P-C).", "Our DFT code, HSE06 single point (16 atoms, 36 k-points): 28 s on 16 vCPUs (AMD EPYC).", "Our DFT code, r²SCAN single point with band energies (16 atoms, 128 k-points, bands at 4 k-points): 19 s on 4 vCPUs (Intel Xeon 6975P-C).", "Our DFT code, r²SCAN DFPT Γ-point phonons, permittivity and Born charges with their ground state (16 atoms, 98 k-points, further k-points of its own for the field's response): 97 s on 16 vCPUs (AMD EPYC).", "pydefect, finite-size charge corrections, 17 runs: 2 to 12 s each on 4 vCPUs, summing to 67 s.", "Its runs, timed or not, include those on the perfect crystal, and any on an element, but not those behind its hull of competing phases."]}}